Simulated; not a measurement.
{"material": "amorphous SiO₂/largely crystalline HfO₂ with an oxide layer of 50% Dy and 50% Ta", "family": "dipole layers between amorphous silica and largely crystalline hafnia", "design": {"dopant": "Ta", "codopant": "Dy", "share": 50}, "added_cations_1e14_per_cm2": {"Dy": 3.63, "Ta": 3.63}, "method": "Learned potentials made this structure. NEP89 quenched the two films, and PET-MAD relaxed them, and then, with every mass set to 25 u, melted the middle of the stack at 5000 K, held it at 3200 K for 4.5 ps, cooled it to 1400 K in 9 ps and then to 100 K, and relaxed it. r²SCAN in our DFT code at 500 eV (PAW, Γ point, dipole correction) then relaxed it for up to 12 steps, towards 0.12 eV/Å. Atoms tagged 0 stayed where the potentials put them, and those tagged 2 moved as one body. The undoped stacks' and crystalline oxides' values were calculated beforehand in our DFT code, with the same PAW files. A threshold shift is the vacuum step of a blank, which is the same stack with a layer of HfO₂, less this stack's. The learned potential is poor for open 4f shells, so it melted Y in place of Dy, and only the DFT relaxation tells the two apart. There Dy is trivalent, with its 4f electrons held in the core, so their levels are left out of the gap.", "check_against_measurements": "This method missed its check: for six elements, differences between mean shifts were 0.32 V off, where 0.25 was allowed and predicting no change gives 0.44. That supports a large change's direction, and not its size. The other quantities are unchecked. Measured with Dy alone, in other stacks: about −0.25 V from a 1 nm cap, of which an unknown share reached the interface (Van Elshocht et al., Journal of Vacuum Science and Technology B 27, 209, 2009).", "limits": "There is no silicon channel, gate metal or fixed charge, and the layer was put at the interface by hand. The potentials have no explicit long-range electrostatics. PET-MAD's energies favour large dipoles more than r²SCAN's do, so it probably exaggerates differences between layers. The slab's free faces can set its gap. The melt's height is fixed by an assumed volume for each oxide, which the added thickness mostly repeats.", "note": "This is one small glass. Its step scatters from glass to glass by 0.6 to 1.2 V, depending on the layer, so only the mean of many is a prediction. A state's shares are as our DFT code divides it among the atoms, and another division would give other shares.", "caution": "Some of these results are doubtful; see the notes after them.", "zero_of_the_shifts": "The blank only adds HfO₂ to HfO₂, which should shift nothing, yet its vacuum step lies 0.26 ± 0.05 V from that of the stack with no layer, for an unknown cause. So the zero of these shifts is unsure by about that much, and those from the blank were mostly more negative than the measured ones. This layer's mean shift is negative from the blank and positive from the stack with no layer, so the calculation doesn't show which way it moves a threshold.", "threshold_shift_of_all_cells_V": {"mean": -0.116, "standard_error": 0.074, "cells": 128, "mean_from_the_stack_with_no_layer": 0.149}, "r2SCAN": {"vacuum_step_hafnia_less_silica_eV": -0.819, "slab_gap_eV": 3.576, "highest_filled_state_shares": {"O": 0.95, "Si": 0.0, "Hf": 0.05, "Dy": 0.0, "Ta": 0.0}, "lowest_empty_state_shares": {"O": 0.37, "Si": 0.01, "Hf": 0.21, "Dy": 0.01, "Ta": 0.41}, "threshold_shift_V": -0.599, "largest_force_left_eV_per_angstrom": 0.112, "dopants": {"Dy": {"effective_coordination_number": 5.02, "oxygen_bond_angstrom": 2.227, "share_of_its_oxygens_on_Si": 0.53, "share_of_its_oxygens_on_Hf": 0.42}, "Ta": {"effective_coordination_number": 5.07, "oxygen_bond_angstrom": 1.937, "share_of_its_oxygens_on_Si": 0.31, "share_of_its_oxygens_on_Hf": 0.31}}, "Si_O_Si_bridges": 40, "oxygens_on_one_Si": 15, "O_O_bonds": 0}, "structure_from_the_learned_potentials": {"cell_angstrom": [10.5, 10.5, 30.0], "elements": "O O O O O O Si O O O O O Si Si O O Si O O Si O O Si Si O O O Si O Si Si O O O O O Si O O O Si O O Si Si Si O Si Si Si Si Si O O Si Si O O O O O Si O O Si O O O O O O O Hf O Hf Hf O Hf Hf Hf O Hf O O O O O O O Hf Hf O Hf Hf O O O O Hf O O O Hf O O O O Hf O O O O O Hf O O O Hf Hf Hf O Hf O O O Hf Hf O O O O O O O O O O Hf Hf O O O Hf O Dy O O O O Ta O O O Dy Ta O O O O Ta O O Dy O O O Ta Dy", "tags": "110111010000111101000011111101010110011010100010111110011111100110000001211121212222122121212111212211212112111221112111122221221122122221211122111111111111111111111111", "positions_angstrom": [[7.041, 4.232, 11.425], [3.076, 8.041, 12.163], [5.738, 10.232, 6.504], [1.591, 5.962, 11.771], [3.289, 5.976, 13.75], [4.42, 1.027, 10.923], [6.43, 6.566, 7.733], [1.321, 4.407, 14.732], [1.25, 0.537, 7.618], [0.655, 1.933, 5.497], [3.642, 8.702, 6.943], [6.142, 5.999, 9.254], [5.444, 1.845, 16.939], [5.107, 6.8, 10.192], [10.066, 1.301, 9.285], [4.55, 1.402, 13.606], [0.728, 7.141, 8.134], [2.252, 1.868, 9.647], [9.621, 7.134, 5.587], [8.644, 1.46, 8.472], [10.139, 5.967, 7.891], [3.02, 0.403, 5.824], [3.072, 6.424, 12.193], [9.56, 1.713, 13.202], [6.295, 7.357, 13.174], [9.014, 2.711, 12.051], [9.492, 6.336, 11.474], [2.153, 5.742, 14.98], [0.461, 9.756, 5.392], [6.519, 8.587, 12.138], [0.999, 1.764, 8.654], [4.34, 5.914, 11.33], [2.16, 6.698, 7.481], [0.896, 7.309, 9.712], [6.699, 1.65, 11.888], [4.944, 6.432, 7.018], [1.363, 0.512, 6.001], [7.817, 2.387, 9.561], [0.014, 2.628, 16.313], [7.773, 0.113, 8.246], [3.326, 0.642, 9.836], [8.379, 9.39, 6.075], [9.737, 0.257, 12.502], [7.14, 9.61, 7.132], [4.124, 10.233, 6.882], [3.674, 7.267, 7.653], [7.821, 3.731, 16.309], [10.28, 2.947, 6.482], [0.406, 6.899, 11.173], [9.488, 9.198, 12.601], [2.084, 9.325, 11.955], [7.609, 2.769, 11.153], [0.914, 7.336, 18.653], [0.056, 8.493, 7.538], [9.87, 8.713, 6.085], [5.308, 0.952, 12.299], [2.084, 10.213, 13.23], [1.002, 6.859, 14.78], [4.395, 0.611, 16.984], [8.121, 8.8, 11.833], [6.079, 9.129, 18.28], [9.252, 5.818, 6.535], [8.962, 2.128, 7.02], [5.934, 8.051, 10.74], [1.045, 2.867, 15.028], [9.746, 4.379, 5.891], [3.961, 7.389, 9.248], [6.796, 8.162, 7.796], [7.65, 5.815, 6.94], [4.055, 0.388, 8.375], [0.745, 3.134, 7.797], [2.417, 9.916, 10.48], [5.206, 6.699, 23.078], [8.482, 6.908, 20.939], [4.752, 0.175, 19.212], [10.368, 7.991, 20.267], [5.205, 2.815, 24.551], [6.929, 8.697, 20.512], [3.455, 4.111, 24.181], [3.29, 2.877, 20.509], [1.706, 2.815, 24.554], [6.957, 9.362, 24.179], [10.456, 0.332, 22.793], [6.955, 2.861, 22.597], [8.302, 3.947, 20.566], [5.208, 8.067, 24.549], [5.205, 0.007, 24.603], [5.05, 1.591, 20.94], [3.454, 2.86, 22.596], [1.974, 8.73, 17.373], [3.456, 9.361, 24.179], [8.94, 1.563, 20.931], [6.953, 4.111, 24.181], [1.692, 5.484, 19.276], [5.016, 9.363, 20.748], [3.133, 1.364, 19.149], [3.456, 0.333, 22.789], [1.84, 4.327, 20.896], [8.704, 6.697, 23.079], [10.459, 8.112, 22.593], [7.127, 0.199, 20.006], [5.563, 4.055, 20.11], [10.456, 9.359, 24.18], [10.452, 4.617, 19.173], [3.457, 5.584, 22.792], [6.772, 1.152, 16.255], [3.605, 6.365, 19.056], [1.705, 6.697, 23.077], [1.652, 1.859, 21.077], [5.767, 1.908, 18.547], [5.912, 5.996, 16.04], [8.706, 8.066, 24.55], [8.705, 0.008, 24.608], [6.965, 2.336, 20.218], [5.824, 9.288, 15.376], [2.748, 3.799, 18.505], [10.456, 2.859, 22.599], [10.448, 3.133, 20.49], [9.234, 0.321, 19.267], [7.043, 5.417, 20.308], [6.996, 5.687, 18.348], [5.207, 1.448, 23.078], [3.457, 8.11, 22.594], [1.705, 5.257, 24.604], [5.205, 5.257, 24.606], [1.837, 1.93, 17.71], [1.705, 1.447, 23.081], [8.707, 2.816, 24.554], [8.64, 8.81, 19.397], [1.744, 7.025, 20.95], [8.702, 5.257, 24.607], [6.954, 5.583, 22.791], [0.103, 8.672, 16.596], [6.959, 8.112, 22.594], [1.705, 8.066, 24.548], [6.958, 0.335, 22.791], [1.706, 0.006, 24.606], [3.649, 7.82, 20.41], [10.454, 4.111, 24.183], [0.347, 9.808, 19.984], [8.27, 2.196, 18.434], [5.564, 6.919, 20.853], [8.708, 1.448, 23.082], [10.453, 5.583, 22.793], [4.653, 4.957, 17.659], [9.572, 6.049, 16.903], [4.965, 3.244, 16.43], [1.714, 0.12, 17.012], [8.72, 1.626, 14.581], [9.842, 7.418, 15.55], [8.424, 5.954, 14.679], [5.719, 9.882, 12.57], [2.375, 2.237, 15.667], [4.793, 7.418, 14.948], [7.041, 9.514, 16.724], [0.534, 2.221, 13.658], [7.948, 7.926, 16.401], [3.148, 8.62, 15.794], [0.451, 8.524, 11.872], [8.616, 2.0, 16.537], [8.763, 0.067, 17.168], [3.063, 5.884, 16.28], [7.813, 5.764, 12.622], [3.244, 9.144, 18.96], [9.387, 8.569, 14.045], [0.248, 1.815, 18.904], [7.757, 5.586, 16.512], [3.316, 0.289, 14.983]]}, "structure_after_r2SCAN": {"cell_angstrom": [10.5, 10.5, 30.0], "elements": "O O O O O O Si O O O O O Si Si O O Si O O Si O O Si Si O O O Si O Si Si O O O O O Si O O O Si O O Si Si Si O Si Si Si Si Si O O Si Si O O O O O Si O O Si O O O O O O O Hf O Hf Hf O Hf Hf Hf O Hf O O O O O O O Hf Hf O Hf Hf O O O O Hf O O O Hf O O O O Hf O O O O O Hf O O O Hf Hf Hf O Hf O O O Hf Hf O O O O O O O O O O Hf Hf O O O Hf O Dy O O O O Ta O O O Dy Ta O O O O Ta O O Dy O O O Ta Dy", "tags": "110111010000111101000011111101010110011010100010111110011111100110000001211121212222122121212111212211212112111221112111122221221122122221211122111111111111111111111111", "positions_angstrom": [[7.206, 4.288, 11.427], [3.278, 8.172, 12.226], [5.738, 10.232, 6.504], [1.78, 6.115, 11.828], [3.591, 6.124, 13.803], [4.566, 1.195, 10.846], [6.43, 6.566, 7.733], [1.664, 4.56, 14.755], [1.25, 0.537, 7.618], [0.655, 1.933, 5.497], [3.642, 8.702, 6.943], [6.142, 5.999, 9.254], [5.828, 2.045, 16.886], [5.178, 6.889, 10.176], [10.073, 1.275, 9.275], [4.802, 1.531, 13.523], [0.728, 7.141, 8.134], [2.27, 1.896, 9.627], [9.621, 7.134, 5.587], [8.644, 1.46, 8.472], [10.139, 5.967, 7.891], [3.02, 0.403, 5.824], [3.264, 6.559, 12.266], [9.859, 1.883, 13.128], [6.584, 7.486, 13.075], [9.232, 2.814, 11.958], [9.657, 6.493, 11.576], [2.474, 5.902, 15.041], [0.461, 9.756, 5.392], [6.726, 8.705, 12.005], [0.999, 1.764, 8.654], [4.502, 6.034, 11.38], [2.16, 6.698, 7.481], [0.94, 7.341, 9.702], [6.931, 1.662, 11.826], [4.944, 6.432, 7.018], [1.363, 0.512, 6.001], [7.886, 2.466, 9.519], [0.378, 2.758, 16.232], [7.773, 0.113, 8.246], [3.411, 0.735, 9.842], [8.379, 9.39, 6.075], [10.034, 0.407, 12.471], [7.14, 9.61, 7.132], [4.124, 10.233, 6.882], [3.674, 7.267, 7.653], [8.188, 3.929, 16.345], [10.28, 2.947, 6.482], [0.578, 7.019, 11.217], [9.682, 9.364, 12.551], [2.27, 9.442, 12.03], [7.785, 2.84, 11.123], [1.328, 7.527, 18.61], [0.056, 8.493, 7.538], [9.87, 8.713, 6.085], [5.494, 1.041, 12.199], [2.293, 10.334, 13.301], [1.327, 7.012, 14.758], [4.779, 0.814, 16.935], [8.315, 9.047, 11.736], [6.502, 9.357, 18.225], [9.252, 5.818, 6.535], [8.962, 2.128, 7.02], [6.09, 8.127, 10.637], [1.396, 3.003, 14.942], [9.746, 4.379, 5.891], [3.961, 7.389, 9.248], [6.796, 8.162, 7.796], [7.65, 5.815, 6.94], [4.055, 0.388, 8.375], [0.745, 3.134, 7.797], [2.574, 10.008, 10.545], [5.666, 6.935, 23.04], [8.935, 7.115, 20.903], [5.158, 0.37, 19.168], [10.802, 8.185, 20.245], [5.666, 3.051, 24.513], [7.379, 8.909, 20.475], [3.916, 4.347, 24.143], [3.749, 3.082, 20.465], [2.166, 3.052, 24.515], [7.418, 9.598, 24.141], [10.916, 0.568, 22.755], [7.416, 3.097, 22.559], [8.75, 4.156, 20.505], [5.669, 8.303, 24.511], [5.666, 0.243, 24.565], [5.504, 1.803, 20.889], [3.914, 3.096, 22.558], [2.374, 8.884, 17.353], [3.916, 9.598, 24.141], [9.405, 1.775, 20.879], [7.414, 4.347, 24.143], [2.144, 5.672, 19.228], [5.466, 9.567, 20.694], [3.559, 1.553, 19.115], [3.916, 0.569, 22.751], [2.306, 4.546, 20.852], [9.164, 6.933, 23.041], [10.92, 8.348, 22.554], [7.604, 0.398, 19.998], [6.009, 4.258, 20.032], [10.917, 9.595, 24.142], [10.917, 4.786, 19.106], [3.918, 5.82, 22.754], [7.151, 1.353, 16.188], [4.061, 6.555, 19.049], [2.166, 6.933, 23.039], [2.108, 2.074, 21.031], [6.196, 2.084, 18.486], [6.28, 6.202, 16.03], [9.167, 8.302, 24.512], [9.166, 0.244, 24.57], [7.422, 2.538, 20.152], [6.179, 9.482, 15.312], [3.204, 3.974, 18.472], [10.917, 3.095, 22.561], [10.907, 3.319, 20.442], [9.669, 0.508, 19.217], [7.483, 5.62, 20.294], [7.404, 5.931, 18.339], [5.668, 1.684, 23.04], [3.918, 8.346, 22.556], [2.166, 5.493, 24.566], [5.666, 5.493, 24.568], [2.279, 2.11, 17.662], [2.166, 1.683, 23.042], [9.168, 3.053, 24.516], [9.08, 9.001, 19.339], [2.188, 7.239, 20.904], [9.163, 5.493, 24.569], [7.415, 5.819, 22.753], [0.514, 8.891, 16.505], [7.42, 8.348, 22.555], [2.166, 8.302, 24.51], [7.419, 0.571, 22.753], [2.167, 0.243, 24.568], [4.095, 8.02, 20.38], [10.915, 4.347, 24.145], [0.768, 10.004, 19.978], [8.705, 2.372, 18.394], [6.01, 7.126, 20.832], [9.168, 1.685, 23.044], [10.914, 5.82, 22.755], [5.093, 5.145, 17.672], [9.945, 6.294, 16.874], [5.341, 3.442, 16.384], [2.15, 0.28, 17.026], [9.042, 1.831, 14.518], [10.187, 7.646, 15.509], [8.76, 6.104, 14.661], [5.821, 9.941, 12.438], [2.72, 2.344, 15.561], [5.172, 7.597, 14.897], [7.412, 9.738, 16.65], [0.831, 2.448, 13.545], [8.316, 8.14, 16.349], [3.539, 8.757, 15.77], [0.654, 8.647, 11.874], [8.995, 2.19, 16.484], [9.149, 0.266, 17.107], [3.346, 6.042, 16.367], [8.004, 5.797, 12.661], [3.677, 9.317, 18.914], [9.588, 8.734, 13.995], [0.695, 1.998, 18.842], [8.14, 5.79, 16.5], [3.672, 0.406, 14.958]]}, "notes_on_the_results": {"known_limit": "Where our DFT code holds a lanthanide's 4f shell in the core, it uses pslibrary's PAW files with an added f projector. That projector was set by agreement with VASP, so a repeat in VASP isn't wholly independent. "}, "run_times": ["melt and quench of 2 cells with the learned potential PET-MAD, 64 runs (168 atoms): 2,017 to 6,355 s each on 4 vCPUs (AMD EPYC, Intel Xeon).", "r²SCAN relaxation in our DFT code, 128 runs (168 atoms): 111 to 1,017 s each on 16 vCPUs (AMD EPYC, Intel Xeon).", "HSE06 single point in our DFT code, 4 runs (168 atoms): 610 to 1,222 s each on 16 vCPUs (AMD EPYC, Intel Xeon)."]}